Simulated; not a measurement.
{"material": "amorphous Si oxynitride with 85% N", "nominal_atomic_percent": {"N": 49.64, "O": 8.76, "Si": 41.61}, "how_its_cells_were_made": "The learned potential PET-MAD-S 1.6 cooled 6 melts of about 100 atoms (starting temperature 3700 to 4200 K) at 81 to 92 K/ps, with its pressure corrected to DFT's, to 45% of their starting temperature, and then to 300 K in a few ps. VASP, in r²SCAN+rVV10 without spin, then relaxed each glass's atoms and volume at 0 K. Springs kept the hot anions from pairing. So fast a quench leaves more disorder than a real glass has, and the composition may really crystallise or unmix.", "cells": 6, "density": {"method": "The volume that VASP's r²SCAN+rVV10 gave after the learned potential's quench.", "known_error": "It was 4% from the measured density (root mean square) in 45 oxide glasses and dense films.", "g_per_cm3": 3.0}, "thermal_conductivity": {"method": "Calculated by the harmonic theory of Allen and Feldman, in r²SCAN+rVV10 without spin, by our plane-wave PAW DFT code. That relaxed each cell's atoms again at its volume, to 0.003 eV/Å, and found its force constants by perturbation theory, at 500 eV and Γ. They were interpolated to 4×4×4 wavevectors, with the long-ranged forces of the Born charges. A mode's diffusivity sums its couplings to the others by the heat flux, and we gave that sum's delta function a Gaussian's standard deviation of 1.8 to 1.9 meV, which is four spacings of the lower half of the modes. The modes have Bose–Einstein statistics, and the structure is frozen at every temperature. Anharmonicity, the long free paths of sound waves, any electrons' heat and a film's interfaces are left out.", "known_error": "It usually reads low, and it failed its check on films. For about 55 bulk oxide glasses at room temperature, it gave a median 0.8 of the measured value, and 0.65 to 1.1 for eight in ten. About a quarter of those were measured as diffusivities, which we multiplied by our own heat capacities. For 19 oxide and nitride films the median was 0.8 too, but that range was 0.5 to 1.6, and it predicted the changes between one laboratory's films no better than assuming none. In–Zn and In–Ga–Zn oxides read 0.45 to 0.75, and no oxide of Hf or Zr could be checked. Other temperatures are nearly unchecked, and the cold values can be much lower still, as Si₃N₄'s was at 100 K.", "numerical_tests": "In tests on three to fourteen oxide cells each, other k-points, a higher cutoff or HSE06 moved the value at 300 K by under 2%. Twice the atoms moved Al₂O₃'s by 2%, and SiO₂'s by −1 ± 8%. VASP's force constants, with our own sum, agreed within 3% in two cells.", "cautions": ["Some of these results are doubtful; see the notes after them."], "at_300_k_w_per_m_k": 1.39, "its_standard_error_over_the_cells": 0.03, "by_cell_at_300_k_w_per_m_k": {"1": 1.46, "2": 1.37, "3": 1.41, "4": 1.52, "5": 1.29, "6": 1.33}, "thermal_diffusivity_at_300_k_mm2_per_s": 0.678, "by_temperature_w_per_m_k": {"100 K": 0.49, "150 K": 0.809, "200 K": 1.06, "250 K": 1.25, "300 K": 1.39, "400 K": 1.59, "500 K": 1.71, "600 K": 1.78}, "notes_on_the_results": {"cautions": ["In cell 1, the Bragg reflections are near or over our limit for a glass, so there may be some crystalline order.", "In every cell, halving or doubling the Gaussian changes the value at 100 K by 14 to 21%."]}}, "minimum_thermal_conductivity": {"method": "Cahill and Pohl's formula, for comparison, with the speeds of sound from Voigt's averages of VASP's r²SCAN+rVV10 elastic constants. For those a learned potential proposed how the ions follow a strain.", "known_error": "For about 75 oxides and nitrides, the value at 300 K was a median 1.0 times the measured one, and 0.7 to 1.6 for eight in ten. Such cells' Young's moduli average about a fifth under the measured ones, so the speeds are probably a tenth low.", "longitudinal_and_transverse_speeds_km_per_s": [9.66, 5.6], "at_300_k_w_per_m_k": 1.6, "at_high_temperature_w_per_m_k": 2.3}, "thermodynamics": {"method": "Our harmonic sums over the same r²SCAN+rVV10 modes of our DFT code, at constant volume.", "known_error": "They weren't checked against measurements. They leave out anharmonicity, expansion, the glass transition and the configurational entropy.", "heat_capacity_j_per_g_k": {"100 K": 0.16, "150 K": 0.31, "200 K": 0.452, "250 K": 0.578, "300 K": 0.686, "400 K": 0.848, "500 K": 0.956, "600 K": 1.03}, "vibrational_entropy_at_300_k_j_per_k_and_mole_of_atoms": 10.1, "zero_point_energy_mev_per_atom": 111.0}, "vibrations": {"method": "Our sums over the same harmonic r²SCAN+rVV10 modes and Allen–Feldman diffusivities of our DFT code, with the cells pooled. A participation ratio is 1 where all atoms share a mode's energy equally.", "known_error": "They weren't checked against measurements. In four cells of various glasses, VASP's wavenumbers agreed within about 5 cm⁻¹ (root mean square). So small a cell describes the lowest band poorly, and overstates a localised mode's participation ratio.", "columns": ["per cent of the modes", "their mean diffusivity in mm²/s", "per cent of the conductivity at 300 K", "their mean participation ratio at Γ", "per cent of the infrared intensity at Γ, by the Born charges of every cell"], "by_wavenumber_per_cm": {"0 to 100": [0.9, 2.973, 6.7, 0.12, 0.1], "100 to 200": [6.7, 1.084, 18.6, 0.47, 0.4], "200 to 300": [11.4, 0.819, 22.1, 0.49, 1.2], "300 to 400": [13.4, 0.747, 21.2, 0.49, 2.9], "400 to 500": [12.3, 0.615, 14.1, 0.48, 6.1], "500 to 600": [8.4, 0.513, 6.7, 0.46, 5.9], "600 to 700": [8.7, 0.406, 4.5, 0.38, 6.5], "700 to 800": [8.6, 0.221, 1.9, 0.29, 15.7], "800 to 900": [10.0, 0.234, 1.8, 0.26, 27.4], "900 to 1000": [8.3, 0.257, 1.3, 0.23, 18.3], "1000 to 1100": [6.4, 0.268, 0.8, 0.19, 9.9], "1100 to 1200": [3.6, 0.21, 0.3, 0.1, 3.8], "1200 to 1300": [1.3, 0.064, 0.0, 0.04, 1.7], "1300 to 1400": [0.1, 0.052, 0.0, 0.02, 0.2]}}, "dielectric_response": {"method": "Perturbation theory in r²SCAN+rVV10 by our DFT code, on a shifted 2×2×2 mesh, with the ions' part from the harmonic modes at Γ. One soft mode can dominate that part in a cell, so these are medians over every cell.", "known_error": "These weren't themselves checked against measurements. In 356 oxide cells both constants were a median 2% above those of a method in VASP, whose static constant erred by about 25% against measured oxides. That one was 1.6 to 1.8 times too high for five of nine films with much La or Zr, and only 0.4 to 0.6 of the four highest measured constants, those of Nb₂O₅, SrTa₂O₆, LaLuO₃ and a bismuth borate.", "electronic_dielectric_constant": 3.89, "static_dielectric_constant": 8.13, "mean_born_charges_e": {"N": -2.4, "O": -2.01, "Si": 3.29}}, "run_times": ["r²SCAN+rVV10 relaxation, perturbation theory with a field and Allen–Feldman sums in our DFT code, 6 runs (96 to 101 atoms): 285 to 378 s each on 16 vCPUs (AMD EPYC)."]}